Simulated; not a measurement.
{"conductor": "Ag (fcc)", "space_group": "Fm-3m (225)", "shape": "a free-standing (110) film", "atoms_in_the_bare_cut's_repeat": "Ag8", "nominal_thickness_nm_at_r²SCAN's_lattice": 1.16, "series": ["The (110) films of Ag (fcc)", "Conductors' bare films of about 1.15 nm in thickness"], "about": "The ballistic conductance counts the channels that are open along the current, with the atoms at rest. It's the most that this perfect periodic structure could pass, with ideal contacts, and isn't a resistivity: a real line conducts far less once it's longer than a mean free path, and roughness can scatter its surface's states most.", "method": "Plane-wave PAW DFT in VASP, in r²SCAN, PBEsol, RPBE and PBEsol+SOC, at 450 eV, with the datasets Ag, about 15 Å of vacuum and no dipole correction. The structure is r²SCAN's, and in PBEsol and RPBE it's scaled evenly to that method's own bulk volume, without being relaxed again. PBEsol+SOC adds spin–orbit coupling to PBEsol's converged potential, without further self-consistency. The self-consistent run, which gives the work function, has a Gaussian smearing of 0.06 eV, and k-points that span 96 Å or more. In its fixed potential we took the bands and their slopes at 1272 k-points in r²SCAN, on a mesh that is 3 times as fine near the Fermi level. Our own script then continued each level linearly across its cell of that mesh, found the chemical potential at 300 K, and averaged the number of open channels over the electrons' energies. The bulk's values are calculated likewise, along the same direction. The nominal thickness is that of a layer that holds the conductor's atoms at the bulk's mean volume for an atom. The excess energy is at 0 K, over as much of the bulk crystal as its atoms make. 1 fΩ m² is 10⁻¹⁵ Ω m², and one quantum is 77.5 µS.", "structure_found_by": "It's a flat cut through the crystal. It keeps r²SCAN's bulk lattice along its plane, in the shortest repeat. PBEsol relaxed all its atoms, both as cut and from a shaken start with no symmetry. The shaken one ended no lower, to within 5 meV, so r²SCAN then relaxed the other. Longer repeats and other packings weren't searched, so it needn't be the lowest form, and a real film might reconstruct or break up. r²SCAN's relaxation has 0.1 eV of smearing, and k-points that span 40 Å or more. With those it also tried a start with parallel moments and one with mixed signs. No moment of 0.1 μB stayed that lowers the cell by 3 meV, so the final runs start with no spin.", "tests": "Our sums gave free electrons' exact conductance within 1% in one, two and three dimensions, but they can miscount at a node or a small gap, usually upwards, unless the mesh there is very fine. Several metals' bulk conductances are within about 1% of those that a second code, our DFT code, gave by another method, and CoSi's and CuAl2's within 3%. A finer mesh moved most tested bulks' by at most about 1%. In seven films, of Cu, Ru, Mo, NiAl, MoP, CoSi and NbAs, a cutoff of 600 eV, 5 Å more vacuum, denser k-points or a finer mesh for the bands moved r²SCAN's conductance by at most 1.1%, its excess energy by 0.4% and its work function by 0.03 eV (0.7%). ", "lab_check": "The conductance hasn't been checked against measurements. The work functions missed our check, on 24 clean faces of ten elements, in films of 1.5 nm or more, against Derry, Kern and Worth's recommended values (as arXiv:1902.07811 quotes them). On average r²SCAN's were 0.28 eV (5.9%) off, PBEsol's 0.20 eV (4.2%) and RPBE's 0.41 eV (8.7%), mostly too low, where our mark was 5%. Their changes between faces were 38 to 43% off, against a mark of 35%, though about 89% had the right sign.", "results": {"r²SCAN": {"ballistic_conductance_along": {"[1-10]": {"in_quanta_of_2e2_over_h_per_nm_of_width": 14.2, "per_area_of_the_cross_section_per_fOhm_m2": 0.951, "the_bulk's_per_fOhm_m2": 0.907, "over_the_bulk's": 1.05, "quanta_with_the_chemical_potential_shifted_by_eV": {"-0.2": 13.7, "-0.1": 14.0, "+0.1": 14.4, "+0.2": 14.7}, "conductivity_over_the_bulk's_if_all_states_had_one_lifetime": 1.0}, "[001]": {"in_quanta_of_2e2_over_h_per_nm_of_width": 11.4, "per_area_of_the_cross_section_per_fOhm_m2": 0.762, "the_bulk's_per_fOhm_m2": 0.856, "over_the_bulk's": 0.89, "quanta_with_the_chemical_potential_shifted_by_eV": {"-0.2": 11.3, "-0.1": 11.6, "+0.1": 11.4, "+0.2": 11.8}, "conductivity_over_the_bulk's_if_all_states_had_one_lifetime": 0.74}}, "density_of_states_at_the_chemical_potential_per_eV_and_atom_of_the_conductor": 0.283, "the_bulk's_density_of_states": 0.258, "work_function_eV": 4.17, "excess_energy_eV_per_atom": 0.199, "excess_energy_per_nominal_surface_J_m2": 1.07}, "PBEsol": {"lengths_scaled_by": 0.9872, "ballistic_conductance_along": {"[1-10]": {"in_quanta_of_2e2_over_h_per_nm_of_width": 14.5, "per_area_of_the_cross_section_per_fOhm_m2": 0.98, "the_bulk's_per_fOhm_m2": 0.925, "over_the_bulk's": 1.06, "quanta_with_the_chemical_potential_shifted_by_eV": {"-0.2": 14.0, "-0.1": 14.3, "+0.1": 14.4, "+0.2": 14.6}, "conductivity_over_the_bulk's_if_all_states_had_one_lifetime": 0.987}, "[001]": {"in_quanta_of_2e2_over_h_per_nm_of_width": 11.5, "per_area_of_the_cross_section_per_fOhm_m2": 0.775, "the_bulk's_per_fOhm_m2": 0.87, "over_the_bulk's": 0.89, "quanta_with_the_chemical_potential_shifted_by_eV": {"-0.2": 11.5, "-0.1": 11.7, "+0.1": 11.4, "+0.2": 11.7}, "conductivity_over_the_bulk's_if_all_states_had_one_lifetime": 0.737}}, "density_of_states_at_the_chemical_potential_per_eV_and_atom_of_the_conductor": 0.301, "the_bulk's_density_of_states": 0.262, "work_function_eV": 4.33, "excess_energy_eV_per_atom": 0.215, "excess_energy_per_nominal_surface_J_m2": 1.19}, "RPBE": {"lengths_scaled_by": 1.0253, "ballistic_conductance_along": {"[1-10]": {"in_quanta_of_2e2_over_h_per_nm_of_width": 13.8, "per_area_of_the_cross_section_per_fOhm_m2": 0.898, "the_bulk's_per_fOhm_m2": 0.867, "over_the_bulk's": 1.04, "quanta_with_the_chemical_potential_shifted_by_eV": {"-0.2": 13.1, "-0.1": 13.5, "+0.1": 14.0, "+0.2": 14.2}, "conductivity_over_the_bulk's_if_all_states_had_one_lifetime": 1.0}, "[001]": {"in_quanta_of_2e2_over_h_per_nm_of_width": 10.9, "per_area_of_the_cross_section_per_fOhm_m2": 0.711, "the_bulk's_per_fOhm_m2": 0.822, "over_the_bulk's": 0.864, "quanta_with_the_chemical_potential_shifted_by_eV": {"-0.2": 10.8, "-0.1": 11.1, "+0.1": 10.9, "+0.2": 11.1}, "conductivity_over_the_bulk's_if_all_states_had_one_lifetime": 0.714}}, "density_of_states_at_the_chemical_potential_per_eV_and_atom_of_the_conductor": 0.308, "the_bulk's_density_of_states": 0.284, "work_function_eV": 4.01, "excess_energy_eV_per_atom": 0.13, "excess_energy_per_nominal_surface_J_m2": 0.66}, "PBEsol+SOC": {"lengths_scaled_by": 0.9872, "ballistic_conductance_along": {"[1-10]": {"in_quanta_of_2e2_over_h_per_nm_of_width": 14.5, "per_area_of_the_cross_section_per_fOhm_m2": 0.978, "the_bulk's_per_fOhm_m2": 0.925, "over_the_bulk's": 1.06, "quanta_with_the_chemical_potential_shifted_by_eV": {"-0.2": 14.0, "-0.1": 14.3, "+0.1": 14.4, "+0.2": 14.6}, "conductivity_over_the_bulk's_if_all_states_had_one_lifetime": 0.984}, "[001]": {"in_quanta_of_2e2_over_h_per_nm_of_width": 11.4, "per_area_of_the_cross_section_per_fOhm_m2": 0.769, "the_bulk's_per_fOhm_m2": 0.87, "over_the_bulk's": 0.884, "quanta_with_the_chemical_potential_shifted_by_eV": {"-0.2": 11.5, "-0.1": 11.6, "+0.1": 11.3, "+0.2": 11.4}, "conductivity_over_the_bulk's_if_all_states_had_one_lifetime": 0.727}}, "density_of_states_at_the_chemical_potential_per_eV_and_atom_of_the_conductor": 0.303, "the_bulk's_density_of_states": 0.263}}, "agreement_on_the_conductance_per_area": {"[1-10]": {"range_across_methods_as_percent_of_their_mean": 9, "it_is": "above the bulk's in every method"}, "[001]": {"range_across_methods_as_percent_of_their_mean": 9, "it_is": "below the bulk's in every method"}}, "inside_the_film": {"about": "In r²SCAN. The shares of the conductance along [1-10] weigh each state by its projections on the atoms' spheres, which favour d orbitals.", "layers": 8, "spacings_of_the_top_layers_in_the_bulk_and_here_A": [[1.451, 1.319], [1.451, 1.515], [1.451, 1.427]], "percent_of_the_conductance_by_layer_from_the_top": [["Ag", 12.2], ["Ag", 12.4], ["Ag", 12.6], ["Ag", 12.8], ["Ag", 12.8], ["Ag", 12.6], ["Ag", 12.4], ["Ag", 12.2]]}, "structure_in_r²SCAN": {"repeat_A": [[2.9027, 0.0, 0.0], [0.0, 4.105, 0.0]], "currents'_directions": {"[1-10]": [1.0, 0.0, 0.0], "[001]": [0.0, 1.0, 0.0]}, "atoms_A": [["Ag", 1.451, 2.053, 7.601], ["Ag", 0.0, 0.0, 8.92], ["Ag", 1.451, 2.053, 10.435], ["Ag", 0.0, 0.0, 11.862], ["Ag", 1.451, 2.053, 13.338], ["Ag", 0.0, 0.0, 14.765], ["Ag", 1.451, 2.053, 16.28], ["Ag", 0.0, 0.0, 17.599]]}, "run_times": ["r²SCAN relaxation of a bulk crystal, in VASP (1 atoms): 16 s on 16 vCPUs (Intel Xeon).", "r²SCAN bands of a bulk crystal, in VASP (1 atoms): 154 s on 16 vCPUs (AMD EPYC).", "PBEsol relaxation of a bulk crystal, in VASP, 2 runs (1 atoms): 5 to 8 s each on 16 vCPUs (Intel Xeon).", "PBEsol bands of a bulk crystal, in VASP (1 atoms): 69 s on 16 vCPUs (AMD EPYC).", "RPBE relaxation of a bulk crystal, in VASP, 2 runs (1 atoms): 6 to 12 s each on 16 vCPUs (Intel Xeon).", "RPBE bands of a bulk crystal, in VASP (1 atoms): 113 s on 16 vCPUs (Intel Xeon).", "PBEsol bands with spin–orbit coupling of a bulk crystal, in VASP (1 atoms): 325 s on 16 vCPUs (Intel Xeon).", "PBEsol relaxation of a film, in VASP, 2 runs (8 atoms): 138 to 245 s each on 16 vCPUs (AMD EPYC).", "r²SCAN relaxation of a film, in VASP (8 atoms): 438 s on 16 vCPUs (AMD EPYC).", "r²SCAN single point of a film, in VASP, 2 runs (8 atoms): 244 to 262 s each on 16 vCPUs (AMD EPYC, Intel Xeon).", "r²SCAN bands of a film, in VASP (8 atoms): 5,194 s on 16 vCPUs (AMD EPYC).", "r²SCAN single point of a bulk crystal, in VASP (1 atoms): 390 s on 16 vCPUs (AMD EPYC).", "PBEsol bands of a film, in VASP (8 atoms): 1,906 s on 16 vCPUs (AMD EPYC).", "PBEsol single point of a bulk crystal, in VASP (1 atoms): 145 s on 16 vCPUs (AMD EPYC).", "RPBE bands of a film, in VASP (8 atoms): 3,125 s on 16 vCPUs (AMD EPYC).", "RPBE single point of a bulk crystal, in VASP (1 atoms): 281 s on 16 vCPUs (AMD EPYC).", "PBEsol bands with spin–orbit coupling of a film, in VASP (8 atoms): 9,360 s on 16 vCPUs (AMD EPYC)."]}